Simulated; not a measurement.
{"title": "First ligand exchange, on Si(100)-(2×1), with one NH₂ and one H on each dimer, and every NH₂ on the same side of the row: GaMe₃ binds at N–H and loses Me as CH₄", "sort": "first ligand exchange", "process": "Steps of this sort occur in a precursor's half-cycle of atomic layer deposition. These molecules and this surface are one of many combinations that were calculated for comparison, and need not be a working process.", "equation": "N–H* + GaMe₃ → N–GaMe₂* + CH₄", "notation": "A star marks what is bound to the surface. Me is methyl.", "surface": "Si(100)-(2×1), with one NH₂ and one H on each dimer, and every NH₂ on the same side of the row", "molecules": ["GaMe₃, trimethylgallium (TMGa)", "CH₄, methane"], "series": [{"series": "on several surfaces: GaMe₃ binds at X–H and loses Me as CH₄", "what_changes": "the surface", "here": "Si(100)-(2×1), with one NH₂ and one H on each dimer, and every NH₂ on the same side of the row"}, {"series": "on Si(100)-(2×1), with one NH₂ and one H on each dimer, and every NH₂ on the same side of the row: MMe₃ binds at N–H and loses Me as CH₄", "what_changes": "the central atom M", "here": "Ga"}], "method": {"slab": "The slab was cut from the bulk crystal, with 7 atomic layers and an H-capped back. The lowest 2 layers and their H are held. The top's arrangement is the lowest in DFT of several that annealing with the learned potential PET-MAD-S proposed. The cell has r²SCAN+rVV10's own lattice constants. For this record DFT relaxed all but the 32 held atoms of the slab's 88 (Si₅₆N₄H₂₈), in a periodic cell of 10.87 by 10.87 Å at 90° (1.18 nm²) that is 30 Å high. Any DFT that went into making the slab beforehand, as for its lattice constants, was done in our DFT code, another plane-wave PAW code.", "dft": "Plane-wave PAW DFT in VASP 6.6.1, with a cutoff of 500 eV, a 2×2 mesh of k-points shifted from Γ by 0.5 and 0.5 of a step, Gaussian smearing of 0.01 eV and a dipole correction. Each gas is one molecule in a box, at the same cutoff. The PAW datasets are VASP's C_GW_new, Ga_d, H_GW, N_GW_new and Si, whose projectors are applied in real space on slabs. Structures were converged on r²SCAN+rVV10's own forces, to 0.03 eV/Å unless a doubt says otherwise, by our optimiser, in which a learned potential only chooses the next point. Each energy is then a single point from a fresh start, with its total moment held at a whole number. Where a closed shell on a slab had orbitals that polarise easily, or a narrow gap, a start with opposed moments was tried too, and a triplet if that won, if the gap was narrow or, in r²SCAN+rVV10, if one atom had filled and empty levels close together. A molecule with a small gap was tried at other total moments. Other methods began from r²SCAN+rVV10's moments, and on a slab kept an open shell's total. The lowest state is given, and that search can miss a lower one. The values in HSE06-D3(BJ), rev-vdW-DF2 and RPBE are such single points on r²SCAN+rVV10's structures, and not those methods' own minima or saddles. RPBE has no dispersion term, so can put a state that dispersion binds, as it does a large adsorbed molecule, far too high. Short launches in RPBE start each run, seed its spins, and print the charges of r²SCAN+rVV10's orbitals, which they then hold still. Their energies and forces, of which VASP can warn, aren't used.", "search": "Paths were searched with the potential PET-MAD (PET-MAD-S 1.6, learned from r²SCAN without spin), with D3(BJ) added. From 4 choices of reacting atoms it relaxed 224 poses with the bonds half made, tried to climb from 32 of them to saddles, and drove the bonds from 20 other starts, and found 52 paths, repeats included. The choices were of these sorts: at an NH₂ bonded to one Si, with that group's own hydrogen; at an NH₂ bonded to one Si, with that group's own hydrogen, from a start that also touches an NH₂ bonded to one Si. A second learned potential made 166 further searches for saddles and relaxed 200 poses of the adsorbed gas. The path that is given began as the second potential's proposal. 7 of the lowest paths were then tried in DFT. The record gives one that runs downhill from the gas if there is one, and otherwise the lowest, preferring those without side reactions. Each saddle has a negative curvature in DFT, and was followed down on both sides. A lower path, or another reaction altogether, may exist. Any barrier between the gas and the path's start wasn't searched for in DFT.", "clusters": "A value “on a cluster” is the slab's in HSE06-D3(BJ), plus the named method's less HSE06-D3(BJ)'s on C3H19GaN2Si3, which is cut from each structure around the reacting atoms, with H on its 6 cut bonds. A gas is its own cluster. Those runs are PySCF's, all-electron and scalar-relativistic (X2C), with density fitting and no counterpoise correction. The functionals are in x2c-TZVPPall with added diffuse functions, and the VV10 and rVV10 terms are evaluated on densities that were converged without them. CCSD(T) is on restricted Hartree–Fock orbitals in x2c-TZVPPall, with a frozen core, and without the empty natural orbitals that MP2 and HSE06 hardly fill. MP2 adds those orbitals and the step to x2c-QZVPPall with diffuse functions, without extrapolating. Whatever the cluster leaves out, such as most of a molecule's binding by dispersion, stays the hybrid's. As a test of the cut, the change from r²SCAN+rVV10 to HSE06-D3(BJ) in the barrier differs by 0.01 eV between cluster and slab, or 1% of that value. In six other cases, ωB97M-V's values on a cluster lay a mean 0.07 eV (6%) from its values on the whole slab in our DFT code, mostly binding more, and 0.19 eV (25%) for one adsorption.", "zero_point_terms": "They are harmonic, from the vibrations of 17 atoms at and around the reacting bonds, with all the others held. Each is for r²SCAN+rVV10's own states, and needn't suit a method whose value is between others. DFT's are from central differences of 0.03 Å, which soften the turning of an X–H, so that a free H₂'s or HF's reads up to about 200i cm⁻¹. "}, "known_errors": ["This sort of step missed our check against measurements. Against 4 measured apparent activation energies, of silanes with silica's OH and of water with Al–CH₃, with zero-point terms added, r²SCAN+rVV10 was off by 0.27 eV on average (31% of their mean size), and too low in 2. On the same structures the error was 0.26 eV (30%) in HSE06-D3(BJ), 0.28 eV (33%) in rev-vdW-DF2, 0.48 eV (56%) in RPBE. Of 5 differences over 0.3 eV between those cases, r²SCAN+rVV10 had the right sign in 3, and was off by 0.45 eV (55%) on average. One reference was measured in supercritical CO₂, and one is our slope through two measured rates. No barrier of a metal precursor, or on a nitride, was checked. As a rough test of energies, one molecule's ligand exchanges in r²SCAN+rVV10 released this share of a whole cycle's measured heat, which includes the film's condensation: 72% for Al₂O₃. These checks, and any counts of repeated searches, are from calculations in our DFT code, another code. On our DFT code's structures for 81 cases, VASP's barriers and energies differed from that code's by a mean 0.016 eV in r²SCAN+rVV10 (1.4% of their mean size), by 0.009 eV or less in HSE06-D3(BJ) and RPBE (under 1%), and by 0.031 eV in rev-vdW-DF2 (3%). In the 38 quickest of 64 cases that were repeated whole, r²SCAN+rVV10's values differed by a median 0.013 eV (1%). But three of those searches ended with another path or site, and had values up to fourfold, or 1.5 eV, apart.", "In 97 random steps of this kind, searched with one potential, a second search with twice the tries found a path more than 0.1 eV lower, or one with no barrier, in 16, where barriers averaged 0.9 eV. Three slower ones hadn't ended, and neither search can find a mechanism that wasn't among its routes.", "In our DFT code, a finer k-mesh moved barriers and reaction energies by under 0.01 eV on average (under 1%), and by 0.17 eV at most.", "Energies are electronic ones, extrapolated to no smearing, with no zero-point, thermal or entropy terms and no spin–orbit coupling. They hold for this slab and coverage, and the slab's size wasn't varied for this case."], "reacting_bonds": {"site_and_mechanism": "at an NH₂ bonded to one Si, with that group's own hydrogen", "bonds_to_form": ["H87–C94", "Ga89–N86"], "bonds_to_break": ["N86–H87", "Ga89–C94"]}, "outcome": "One saddle was found on the path.", "values": [{"quantity": "barrier", "definition": "The energy of the saddle less that of the adsorbed complex. The path itself starts 0.07 eV above the latter, and no barrier between those two was calculated.", "eV": {"r²SCAN+rVV10": 1.28, "CCSD(T) on a cluster": 1.49, "HSE06-D3(BJ)": 1.35, "rev-vdW-DF2": 1.24, "RPBE": 1.1, "ωB97M-V on a cluster": 1.46}, "agreement": "The slab's 3 methods with dispersion span 0.11 eV, or 9% of r²SCAN+rVV10's value.", "zero_point_term_to_add_eV": {"r²SCAN+rVV10": -0.16}}, {"quantity": "saddle's energy from the gas", "definition": "The energy of the saddle less that of the reactants apart. It's negative where the saddle lies below the gas's level.", "eV": {"r²SCAN+rVV10": 0.25, "CCSD(T) on a cluster": 0.43, "HSE06-D3(BJ)": 0.31, "rev-vdW-DF2": 0.33, "RPBE": 1.16, "ωB97M-V on a cluster": 0.44}, "agreement": "The slab's 3 methods with dispersion agree on the sign, and span 0.08 eV, or 32% of r²SCAN+rVV10's value. RPBE, without dispersion, has the same sign as r²SCAN+rVV10.", "zero_point_term_to_add_eV": {"r²SCAN+rVV10": -0.06}}, {"quantity": "reverse barrier", "definition": "The energy of the saddle less that of the path's end.", "eV": {"r²SCAN+rVV10": 1.89, "CCSD(T) on a cluster": 2.16, "HSE06-D3(BJ)": 1.95, "rev-vdW-DF2": 1.87, "RPBE": 1.9, "ωB97M-V on a cluster": 2.08}, "agreement": "The slab's 3 methods with dispersion span 0.08 eV, or 4% of r²SCAN+rVV10's value.", "zero_point_term_to_add_eV": {"r²SCAN+rVV10": -0.08}}, {"quantity": "largest rise", "definition": "Each method's own largest rise from one state to a later one, between the reactants and the products, among the states that it calculated. In r²SCAN+rVV10 it's from the adsorbed complex to the saddle.", "eV": {"r²SCAN+rVV10": 1.28, "CCSD(T) on a cluster": 1.49, "HSE06-D3(BJ)": 1.35, "rev-vdW-DF2": 1.24, "RPBE": 1.16, "ωB97M-V on a cluster": 1.46}, "agreement": "The slab's 3 methods with dispersion span 0.11 eV, or 9% of r²SCAN+rVV10's value.", "zero_point_term_to_add_eV": {"r²SCAN+rVV10": -0.16}}, {"quantity": "adsorption energy", "definition": "The energy of the adsorbed complex less that of the reactants apart. It's negative where the gas binds, before it reacts. Only places near the reacting sites were searched.", "eV": {"r²SCAN+rVV10": -1.03, "CCSD(T) on a cluster": -1.06, "HSE06-D3(BJ)": -1.04, "rev-vdW-DF2": -0.91, "RPBE": 0.06, "ωB97M-V on a cluster": -1.02}, "agreement": "The slab's 3 methods with dispersion agree on the sign, and span 0.13 eV, or 13% of r²SCAN+rVV10's value. RPBE, without dispersion, has the opposite sign to r²SCAN+rVV10.", "zero_point_term_to_add_eV": {"r²SCAN+rVV10": 0.11}}, {"quantity": "reaction energy", "definition": "The energy of the products apart less that of the reactants apart. It's negative where the step releases energy. The surface after was relaxed from this path's end, and may not be in its lowest form.", "eV": {"r²SCAN+rVV10": -1.47, "CCSD(T) on a cluster": -1.55, "HSE06-D3(BJ)": -1.45, "rev-vdW-DF2": -1.37, "RPBE": -0.82, "ωB97M-V on a cluster": -1.46}, "agreement": "The slab's 3 methods with dispersion agree on the sign, and span 0.10 eV, or 7% of r²SCAN+rVV10's value. RPBE, without dispersion, has the same sign as r²SCAN+rVV10.", "zero_point_term_to_add_eV": {"r²SCAN+rVV10": 0.01}}, {"quantity": "reaction energy before anything leaves", "definition": "The energy of the path's end less that of the reactants apart.", "eV": {"r²SCAN+rVV10": -1.64, "CCSD(T) on a cluster": -1.73, "HSE06-D3(BJ)": -1.65, "rev-vdW-DF2": -1.54, "RPBE": -0.74, "ωB97M-V on a cluster": -1.64}, "agreement": "The slab's 3 methods with dispersion agree on the sign, and span 0.11 eV, or 7% of r²SCAN+rVV10's value. RPBE, without dispersion, has the same sign as r²SCAN+rVV10.", "zero_point_term_to_add_eV": {"r²SCAN+rVV10": 0.03}}, {"quantity": "desorption energy of what leaves", "definition": "The energy of the products apart less that of the path's end. It includes the surface's relaxation afterwards, and no barrier to it was searched for.", "eV": {"r²SCAN+rVV10": 0.17, "CCSD(T) on a cluster": 0.18, "HSE06-D3(BJ)": 0.2, "rev-vdW-DF2": 0.17, "RPBE": -0.08, "ωB97M-V on a cluster": 0.18}, "agreement": "The slab's 3 methods with dispersion agree on the sign, and span 0.03 eV, or 18% of r²SCAN+rVV10's value. RPBE, without dispersion, has the opposite sign to r²SCAN+rVV10.", "zero_point_term_to_add_eV": {"r²SCAN+rVV10": -0.02}}], "rate_constants": {"about": "log₁₀ of rates in s⁻¹ over one saddle at one site, by harmonic transition-state theory. Each takes its method's energies, and r²SCAN+rVV10's quantum vibrations of the atoms that the zero-point terms cover, with those under 50 cm⁻¹ raised to that. The spread is that of the methods with dispersion. It isn't the whole error, since tunnelling, other paths, anharmonic motion and the other atoms' entropy are left out. None is given where a barrier is too low for the theory, or from a molecule that the method binds by under 3kT. They haven't been checked against measurements, and aren't rates of growth or etching.", "tables": [{"of": "From the gas over the saddle. It's for a free site and an ideal gas at 1 Torr, and holds while adsorbed molecules mostly desorb again. None is given where they would mostly fill the site.", "rates": [{"celsius": 100, "log10_per_second": {"r²SCAN+rVV10": -2.9, "CCSD(T) on a cluster": -5.2, "HSE06-D3(BJ)": -3.6, "rev-vdW-DF2": -3.8, "RPBE": -15.1, "ωB97M-V on a cluster": -5.4}, "spread_in_decades": 2.5}, {"celsius": 200, "log10_per_second": {"r²SCAN+rVV10": -2.2, "CCSD(T) on a cluster": -4.1, "HSE06-D3(BJ)": -2.8, "rev-vdW-DF2": -3.0, "RPBE": -11.9, "ωB97M-V on a cluster": -4.2}, "spread_in_decades": 2.0}, {"celsius": 300, "log10_per_second": {"r²SCAN+rVV10": -1.8, "CCSD(T) on a cluster": -3.3, "HSE06-D3(BJ)": -2.3, "rev-vdW-DF2": -2.4, "RPBE": -9.8, "ωB97M-V on a cluster": -3.5}, "spread_in_decades": 1.7}, {"celsius": 400, "log10_per_second": {"r²SCAN+rVV10": -1.5, "CCSD(T) on a cluster": -2.8, "HSE06-D3(BJ)": -1.9, "rev-vdW-DF2": -2.0, "RPBE": -8.3, "ωB97M-V on a cluster": -2.9}, "spread_in_decades": 1.4}]}, {"of": "From the adsorbed complex over the saddle. The molecule can desorb instead, so this doesn't rank gases by how readily they react.", "rates": [{"celsius": 100, "log10_per_second": {"r²SCAN+rVV10": -1.5, "CCSD(T) on a cluster": -4.3, "HSE06-D3(BJ)": -2.4, "rev-vdW-DF2": -0.9, "RPBE": null, "ωB97M-V on a cluster": -3.9}, "spread_in_decades": 3.4}, {"celsius": 200, "log10_per_second": {"r²SCAN+rVV10": 1.8, "CCSD(T) on a cluster": -0.4, "HSE06-D3(BJ)": 1.1, "rev-vdW-DF2": 2.3, "RPBE": null, "ωB97M-V on a cluster": -0.1}, "spread_in_decades": 2.7}, {"celsius": 300, "log10_per_second": {"r²SCAN+rVV10": 4.0, "CCSD(T) on a cluster": 2.1, "HSE06-D3(BJ)": 3.4, "rev-vdW-DF2": 4.4, "RPBE": null, "ωB97M-V on a cluster": 2.4}, "spread_in_decades": 2.3}, {"celsius": 400, "log10_per_second": {"r²SCAN+rVV10": 5.5, "CCSD(T) on a cluster": 3.9, "HSE06-D3(BJ)": 5.0, "rev-vdW-DF2": 5.8, "RPBE": null, "ωB97M-V on a cluster": 4.2}, "spread_in_decades": 1.9}]}, {"of": "Backwards from the path's end over the saddle. The molecule can desorb instead, so this doesn't rank gases by how readily they react.", "rates": [{"celsius": 100, "log10_per_second": {"r²SCAN+rVV10": -13.2, "CCSD(T) on a cluster": -16.8, "HSE06-D3(BJ)": -14.1, "rev-vdW-DF2": -12.9, "RPBE": null, "ωB97M-V on a cluster": -15.8}, "spread_in_decades": 3.9}, {"celsius": 200, "log10_per_second": {"r²SCAN+rVV10": -8.2, "CCSD(T) on a cluster": -11.0, "HSE06-D3(BJ)": -8.8, "rev-vdW-DF2": -7.9, "RPBE": null, "ωB97M-V on a cluster": -10.2}, "spread_in_decades": 3.1}, {"celsius": 300, "log10_per_second": {"r²SCAN+rVV10": -4.9, "CCSD(T) on a cluster": -7.2, "HSE06-D3(BJ)": -5.4, "rev-vdW-DF2": -4.7, "RPBE": null, "ωB97M-V on a cluster": -6.5}, "spread_in_decades": 2.5}, {"celsius": 400, "log10_per_second": {"r²SCAN+rVV10": null, "CCSD(T) on a cluster": null, "HSE06-D3(BJ)": -3.0, "rev-vdW-DF2": null, "RPBE": null, "ωB97M-V on a cluster": null}}]}]}, "notes": ["A separate search over sites and conformers found no product of this equation alone that lies more than 0.05 eV below this path's.", "HSE06-D3(BJ)'s exact exchange is on VASP's coarser grid (PRECFOCK = Fast). "], "states": {"about": "All of these are r²SCAN+rVV10's, unless a key names another method. An atom's number is its place in the cell, and a bonded neighbour is any atom within about 1.3 times the sum of the covalent radii, which at a saddle can be a mere contact. Energies count from the surface before the step, with any arriving gas far away. An imaginary wavenumber is from DFT's curvature along a direction that the optimiser's model gave, so its size is roughly a lower limit. Stiff vibrations are the harmonic ones above 1300 cm⁻¹, of the atoms around the reacting bonds alone. A slab's gap and edges are those of the whole thin slab at its k-points, surface states and underside included, so they aren't the material's own. Those points omit Γ, so they can overstate even the slab's gap, and serve only to compare states. Where a molecule has no bound empty level, its LUMO is a state of its box. The dipole is the whole cell's, and is positive where its positive end is on top. Bader's charges are left out where their basins were doubtful, and on a slab with covalent bonds between like atoms, where their signs can mislead. Hirshfeld's are on another scale, and are usually several times smaller. ", "in_order": [{"state": "the surface before the step", "is": "a minimum", "lengths_Å": {"N86–H87": 1.01}, "stiff_vibrations_per_cm": [1567, 3481, 3568], "bonded_neighbours_Å": {"N86": "H88 1.01, H87 1.01, Si56 1.74", "H87": "N86 1.01"}, "hirshfeld_charges_e": {"N86": -0.3, "H87": 0.11}, "gap_eV": {"r²SCAN+rVV10": 1.52, "HSE06-D3(BJ)": 1.96}, "band_edges_from_the_vacuum_eV": {"r²SCAN+rVV10": {"highest_filled": -4.53, "lowest_empty": -3.01}, "HSE06-D3(BJ)": {"highest_filled": -4.82, "lowest_empty": -2.85}}, "dipole_e_Å": 0.43}, {"state": "the arriving gas", "is": "a molecule of GaC₃H₉", "lengths_Å": {"Ga89–C94": 1.96}, "bonded_neighbours_Å": {"Ga89": "C90 1.96, C98 1.96, C94 1.96", "C94": "H96 1.09, H97 1.09, H95 1.10, Ga89 1.96"}, "hirshfeld_charges_e": {"Ga89": 0.48, "C94": -0.25}, "homo_lumo_gap_eV": {"r²SCAN+rVV10": 5.4, "HSE06-D3(BJ)": 6.14}}, {"state": "the adsorbed complex", "is": "a minimum off the path, the lowest that was found with the gas whole, which may lie at another site", "energy_eV": -1.03, "lengths_Å": {"Ga89–C94": 2.0, "Ga89–N86": 2.15, "Ga89–H88": 2.52}, "bonded_neighbours_Å": {"N86": "H88 1.02, H87 1.03, Si56 1.81, Ga89 2.15", "H88": "N86 1.02", "Ga89": "C90 1.98, C98 1.99, C94 2.00, N86 2.15", "C94": "H97 1.10, H96 1.10, H95 1.10, Ga89 2.00"}, "hirshfeld_charges_e": {"N86": -0.23, "H88": 0.12, "Ga89": 0.36, "C94": -0.26}, "gap_eV": {"r²SCAN+rVV10": 1.55, "HSE06-D3(BJ)": 1.99}, "dipole_e_Å": 0.03}, {"state": "the path's start", "is": "a minimum", "energy_eV": -0.96, "lengths_Å": {"H87–C94": 2.94, "Ga89–N86": 2.18, "N86–H87": 1.02, "Ga89–C94": 1.99}}, {"state": "the saddle", "is": "a saddle", "energy_eV": 0.25, "lengths_Å": {"H87–C94": 1.47, "Ga89–N86": 2.06, "N86–H87": 1.27, "Ga89–C94": 2.3}, "angles_deg": {"N86–H87–C94": 163, "Ga89–C94–H87": 55, "H87–N86–Ga89": 64, "C94–Ga89–N86": 77}, "imaginary_wavenumber_per_cm": 1321, "bonded_neighbours_Å": {"N86": "H88 1.02, H87 1.27, Si56 1.75, Ga89 2.06", "H87": "N86 1.27, Ga89 1.90", "Ga89": "H87 1.90, C90 1.95, C98 1.96, C94 2.30, N86 2.06", "C94": "H95 1.10, H96 1.10, H97 1.10, Ga89 2.30"}, "hirshfeld_charges_e": {"N86": -0.29, "H87": 0.05, "Ga89": 0.43, "C94": -0.23}, "gap_eV": {"r²SCAN+rVV10": 1.5, "HSE06-D3(BJ)": 1.94}, "dipole_e_Å": 0.29}, {"state": "the path's end", "is": "a minimum", "energy_eV": -1.64, "lengths_Å": {"H87–C94": 1.09, "Ga89–N86": 1.92, "N86–H87": 2.67, "Ga89–C94": 4.26}, "bonded_neighbours_Å": {"N86": "H88 1.02, Si56 1.71, Ga89 1.92", "H87": "C94 1.09", "Ga89": "N86 1.92, N83 2.21, C90 1.96, C98 1.97", "C94": "H97 1.09, H96 1.09, H95 1.09, H87 1.09"}, "hirshfeld_charges_e": {"N86": -0.37, "H87": 0.03, "Ga89": 0.4, "C94": -0.17}, "gap_eV": {"r²SCAN+rVV10": 1.45, "HSE06-D3(BJ)": 1.91}, "dipole_e_Å": 0.24, "other_bonds_since_the_reactants": "N83–Ga89 formed"}, {"state": "the surface after the step", "is": "a minimum", "lengths_Å": {"Ga89–N86": 1.92}, "bonded_neighbours_Å": {"N86": "H88 1.02, Si56 1.71, Ga89 1.92", "Ga89": "N86 1.92, N83 2.22, C90 1.96, C98 1.97"}, "hirshfeld_charges_e": {"N86": -0.37, "Ga89": 0.4}, "gap_eV": {"r²SCAN+rVV10": 1.45, "HSE06-D3(BJ)": 1.91}, "band_edges_from_the_vacuum_eV": {"r²SCAN+rVV10": {"highest_filled": -4.77, "lowest_empty": -3.32}, "HSE06-D3(BJ)": {"highest_filled": -5.07, "lowest_empty": -3.16}}, "dipole_e_Å": 0.25, "other_bonds_since_the_reactants": "N83–Ga89 formed"}, {"state": "the leaving gas", "is": "a molecule of CH₄", "lengths_Å": {"H87–C94": 1.09}, "bonded_neighbours_Å": {"H87": "C94 1.09", "C94": "H87 1.09, H96 1.09, H95 1.09, H97 1.09"}, "hirshfeld_charges_e": {"H87": 0.04, "C94": -0.16}, "homo_lumo_gap_eV": {"r²SCAN+rVV10": 9.68, "HSE06-D3(BJ)": 10.15}}]}, "structures": {"about": "Positions in Å of the reacting groups and the atoms that hold them, with the vacuum along +z. The slab is periodic in its plane, so two bonded atoms may be printed a cell apart. The minima and saddles are r²SCAN+rVV10's.", "the path's start": "Si56 0.50 2.25 14.90; N83 -2.88 -0.04 16.52; N86 -0.06 2.88 16.50; H87 0.36 3.80 16.67; H88 -1.07 3.03 16.50; Ga89 0.30 1.95 18.43; C90 0.22 -0.01 18.08; H91 -0.59 -0.50 18.63; H92 1.15 -0.49 18.36; H93 0.06 -0.24 17.02; C94 2.11 2.70 18.76; H95 2.07 3.76 19.03; H96 2.77 2.57 17.89; H97 2.60 2.18 19.60; C98 -1.25 2.78 19.34; H99 -1.20 3.88 19.31; H100 -2.20 2.48 18.89; H101 -1.29 2.50 20.40", "the saddle": "Si56 0.49 2.23 14.96; N83 -2.48 0.07 16.61; N86 -0.02 2.69 16.57; H87 0.73 2.92 17.57; H88 -0.70 3.44 16.54; Ga89 -0.41 1.56 18.24; C90 0.41 -0.21 18.33; H91 -0.23 -0.88 18.91; H92 1.39 -0.16 18.80; H93 0.53 -0.63 17.33; C94 1.31 2.93 18.92; H95 1.21 4.01 19.11; H96 2.34 2.70 18.65; H97 1.15 2.45 19.90; C98 -2.02 2.30 19.09; H99 -1.77 2.95 19.93; H100 -2.60 2.89 18.37; H101 -2.67 1.50 19.46", "the path's end": "Si56 0.45 2.21 15.02; N83 -2.53 0.18 16.54; N86 -0.15 2.50 16.59; H87 2.11 2.39 18.02; H88 -0.50 3.45 16.73; Ga89 -1.04 1.26 17.76; C90 0.08 -0.24 18.35; H91 -0.52 -1.07 18.72; H92 0.73 0.09 19.17; H93 0.73 -0.63 17.56; C94 2.94 2.44 18.73; H95 2.68 3.11 19.55; H96 3.84 2.81 18.24; H97 3.13 1.44 19.12; C98 -2.31 2.24 18.89; H99 -1.78 2.85 19.63; H100 -2.93 2.91 18.30; H101 -2.98 1.57 19.45"}, "run_times": ["search for the step's paths with the learned potential PET-MAD and D3(BJ) (101 atoms): 1,902 s on 16 vCPUs (Intel Xeon).", "first guesses at the step's saddles with the learned potential PET-MAD and D3(BJ) (101 atoms): 381 s on 16 vCPUs (AMD EPYC).", "searches for saddles and their ends with a learned potential, and not DFT, 3 runs (101 atoms): 25 to 100 s each on one shared H100.", "relaxations with a learned potential, and not DFT, 2 runs (96 to 101 atoms): 25 to 31 s each on one shared H100.", "checks of the proposed structures with the learned potential PET-MAD and D3(BJ), 2 runs (101 atoms): 44 to 174 s each on 8 vCPUs (AMD EPYC).", "search for the lowest product with the learned potential PET-MAD and D3(BJ) (101 atoms): 354 s on 16 vCPUs (AMD EPYC).", "single points of a molecule or a capped cluster in HSE06-D3(BJ), ωB97M-V, r²SCAN+rVV10, in a triple-zeta basis, in PySCF, 7 runs (5 to 28 atoms): 14 to 317 s each on 8 vCPUs (AMD EPYC, Intel Xeon).", "CCSD(T) of a molecule or a capped cluster in a triple-zeta basis, with MP2 in a quadruple-zeta one, in PySCF, 3 runs (5 to 15 atoms): 9 to 77 s each on 8 vCPUs (AMD EPYC, Intel Xeon).", "CCSD(T) of a molecule or a capped cluster in a triple-zeta basis, with MP2 in a quadruple-zeta one, in PySCF, 4 runs (23 to 28 atoms): 1,061 to 1,676 s each on 16 vCPUs (AMD EPYC, Intel Xeon)."]}